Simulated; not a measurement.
{"formula": "KCr2Te4", "space_group": "P2/m", "property": "band gap", "method": {"name": "HSE06, without phonons or spin–orbit coupling", "program": "dft", "known_error": "In our tests HSE06 left no gap in two magnets that are measured to have one of about 1 eV or more."}, "notes": ["The calculation keeps the crystal's symmetry, so it could miss a gap that needs orbitals or charges to order, or atoms to pair.", "The remaining notes are on the crystal's structure and ground state.", "r²SCAN+rVV10 can give a metal moments that are too large, or that the real one lacks, and can choose the wrong order."], "caution": "The crystal's structure or ground state is in some doubt; see the notes after the results.", "structure": {"cell": {"a": 6.618, "b": 3.895, "c": 8.512, "beta": 90.63}, "sites": [["K", "1a", 0, 0, 0], ["Cr", "1c", 0, 0, 0.5], ["Cr", "1h", 0.5, 0.5, 0.5], ["Te", "2m", 0.3401, 0, 0.6862], ["Te", "2n", 0.1636, 0.5, 0.3165]], "relaxed_in": "r²SCAN+rVV10", "starting_structure": "a calculated one, made by putting other elements into a structure from the Materials Project or the Crystallography Open Database and relaxing it with the learned potential PET-OMat"}, "values": {"band_gap_eV": 0.0}, "ground_state": {"method": "r²SCAN+rVV10", "program": "dft", "energy_above_hull_meV_per_atom": 13, "band_gap_eV": 0.0, "band_gap_with_spin_orbit_eV": 0.0, "magnetic_order": "ferromagnetic", "kind_of_order_is_decided_in_this_method": false}, "notes_on_the_results": {"notes": ["Neither spin has a gap at the Fermi level in HSE06.", "The remaining notes are on the crystal's structure and ground state.", "The crystal lies 13 meV per atom above another structure of this formula, one built by analogy with a form of KCr₂S₄, in space group Pmmn.", "The magnetic order is undecided, since the lowest states are too close to rank with confidence."]}, "run_times": {"this_property": ["HSE06 single point with band energies, 2 runs (7 atoms, 72 k-points, bands at 8 k-points, spin-polarised): 57 s to 2.1 min each on 16 vCPUs (Intel Xeon).", "PBEsol+U single point, 6 runs (7 atoms, 18 k-points, spin-polarised): 6 to 10 s each on 4 vCPUs (Intel Xeon), summing to 48 s.", "PBEsol+U search for the lowest filling of the orbitals (7 atoms, 18 k-points, spin-polarised, light settings): 72 s on 4 vCPUs (Intel Xeon).", "Together these used 56 vCPU-minutes."]}}